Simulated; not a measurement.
{"formula": "Y3Cu", "space_group": "P4/mmm", "property": "relaxed structure and formation energy", "method": {"name": "r²SCAN", "program": "dft", "known_error": "On alloys and other crystals with few anions or none in our tests, it missed measured formation enthalpies by 0.05 eV per atom and volumes by 1.5% on average. Its competing phases and elements may have used any of our builds. Put on one zero, their energies agreed within 0.13 meV per atom in nine of ten, but about one magnetic run in fifty ended in another state."}, "notes": ["A learned potential took the relaxation's first steps, and DFT finished it. No distortion of lower symmetry was looked for, except any that an order of spins or orbitals brings, so the crystal may be unstable against one.", "The hull is built from a list of measured and predicted phases of these elements, in the same method. Most of those were relaxed by a learned potential and then loosely by DFT, which in a few left the potential's cell as it was.", "In our tests the cohesive energies of 22 transition metals missed by 0.4 eV per atom on average, and a compound carries its elements' errors in proportion.", "The states at the Fermi level are averaged over about 0.1 eV.", "A label such as Y1 counts that element's sites, in the structure's order.", "The formation energy is relative to hcp Y (ferromagnetic in r²SCAN, unlike the real metal; the moments lower that metal by about 40 meV per Y atom) and fcc Cu.", "r²SCAN can give a metal moments that are too large, or that the real one lacks, and can choose the wrong order."], "caution": "Some of these results are doubtful; see the notes after them.", "values": {"formation_energy_eV_per_atom": -0.062, "energy_above_hull_meV_per_atom": 59, "cohesive_energy_eV_per_atom": 4.13, "band_gap_eV": 0.0, "states_at_fermi_level_per_eV_per_atom": 0.92, "unenhanced_sommerfeld_coefficient_mJ_per_K2_per_mol_of_atoms": 2.18, "density_g_per_cm3": 5.02, "volume_Å3_per_atom": 27.32, "magnetic_order": "antiferromagnetic", "kind_of_order_is_decided_in_this_method": true, "net_moment_μB_per_formula_unit": 0.0, "dimensions_of_bonding": 3, "is_polar": false, "nearest_neighbours_Å": {"Y–Cu": 3.0, "Y–Y": 3.39}, "neighbours": {"Y1": "12 Y (4 at 3.50 and 8 at 3.71 Å) [cuboctahedron]", "Y2": "4 Cu at 3.00 Å and 9 Y (1 at 3.39, 4 at 3.50 and 4 at 3.71 Å)", "Cu": "8 Y at 3.00 Å and 4 Cu at 3.50 Å"}, "lowest_mixture_of_other_formulas": [{"formula": "YCu", "space_group": "Pnma", "share_of_atoms": 0.5, "formation_energy_eV_per_atom": -0.242, "structure_is_from": "the Materials Project"}, {"formula": "Y", "share_of_atoms": 0.5}], "energy_above_that_mixture_meV_per_atom": 59}, "structure": {"cell": {"a": 3.501, "c": 8.918}, "sites": [["Y", "1a", 0, 0, 0], ["Y", "2h", 0.5, 0.5, 0.3097], ["Cu", "1b", 0, 0, 0.5]], "relaxed_in": "r²SCAN", "before_relaxation": {"source": "a calculated one from the Alexandria database", "space_group": "P4/mmm", "cell": {"a": 3.507, "c": 8.776}, "sites": [["Y", "1a", 0, 0, 0], ["Y", "2h", 0.5, 0.5, 0.3032], ["Cu", "1b", 0, 0, 0.5]]}}, "notes_on_the_results": {"notes": ["Another structure of this formula, one from Alexandria in space group Pnma, lies 47 meV per atom below the crystal. That structure has a formation energy of −0.109 eV per atom and 27.5 Å³ per atom, and is listed with 16 atoms in its primitive cell. On its own mesh of k-points, that structure's gap is zero in r²SCAN.", "In its magnetic order, a distortion strains the crystal by up to 0.6% and shifts atoms by up to 0.05 Å, which is averaged out in the structure that is given."]}, "run_times": {"relaxation_and_ground_state": ["The learned potential PET-MAD, first guess at the structure, which DFT may not use (4 atoms): 8 s on 4 vCPUs (AMD EPYC).", "r²SCAN single point, 9 runs: from 7 s (4 atoms, 294 k-points, light settings) to 50 s (16 atoms, 98 k-points, spin-polarised, light settings) on 4 vCPUs (Intel Xeon), summing to 2.8 min.", "r²SCAN single point, 6 runs (spin-polarised): from 19 s (16 atoms, 72 k-points, light settings) to 2.2 min (16 atoms, 512 k-points) on 16 vCPUs, summing to 5.2 min.", "r²SCAN relaxation, 2 runs (4 atoms, 384 k-points, spin-polarised, 5 steps): 31 to 48 s each on 4 vCPUs (Intel Xeon).", "r²SCAN relaxation, 4 runs (spin-polarised, 5 steps): from 28 s (8 atoms, 256 k-points) to 1.7 min (16 atoms, 96 k-points) on 16 vCPUs (Intel Xeon), summing to 3.4 min.", "r²SCAN single point, 4 runs (8 atoms, spin-polarised, light settings): from 18 s (147 k-points) to 77 s (144 k-points) on 4 vCPUs (Intel Xeon), summing to 2.8 min.", "r²SCAN single point with band energies (16 atoms, 512 k-points, bands at 116 k-points, spin-polarised): 2.8 min on 16 vCPUs (Intel Xeon).", "Together these used 3.5 vCPU-hours."]}}